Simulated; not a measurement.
{"formula": "LaAlIrO6", "space_group": "P-31c", "property": "band gap and magnetic moments under pressure", "method": {"name": "r²SCAN, from cells of slightly less and more volume with the shape and atoms relaxed, at 0 K", "program": "dft", "known_error": "In our tests of r²SCAN on nine mostly stiff crystals without moments, the gap's dE/d ln V was on average 1.0 eV from the measured one and its dE/dP 7 meV per GPa, though a soft crystal's error per GPa can be many times that, and those tests say nothing of a magnet's slopes."}, "notes": ["The slopes leave out spin–orbit coupling, which can change them.", "The remaining notes are on the crystal's structure and ground state.", "The magnetic orders were compared without spin–orbit coupling, which is strong on Ir, and can change which is lowest.", "r²SCAN can choose the wrong magnetic order, or give one to a crystal that really has none."], "caution": "Some of these results are doubtful; see the notes after them.", "structure": {"cell": {"a": 5.056, "c": 10.434}, "sites": [["La", "2b", 0, 0, 0], ["Al", "2c", "1/3", "2/3", 0.25], ["Ir", "2d", "2/3", "1/3", 0.25], ["O", "12i", 0.0035, 0.3739, 0.1488]], "relaxed_in": "r²SCAN", "starting_structure": "a calculated one from the Alexandria database"}, "values": {"gap_slope_with_pressure_meV_per_GPa": -3.4, "gap_slope_with_log_volume_eV": 0.51, "least_direct_gap_slope_with_log_volume_eV": 0.3, "log_moment_slope_with_log_volume": 0.07, "hydrostatic_bulk_modulus_GPa": 149}, "ground_state": {"method": "r²SCAN", "program": "dft", "energy_above_hull_meV_per_atom": 16, "band_gap_eV": 0.67, "band_gap_with_spin_orbit_eV": 0.64, "magnetic_order": "antiferromagnetic", "kind_of_order_is_decided_in_this_method": false}, "notes_on_the_results": {"notes": ["With 2% less and more volume (steps of 0.02 in ln V), and the shape and atoms relaxed, in the same magnetic order, the pressure changes by +3.11 and −2.87 GPa, which is a bulk modulus of 149 GPa. Each 1% of volume changes a by 0.25% and c by 0.50%.", "The r²SCAN gap changes by −11 meV when squeezed and by +9 meV when stretched, so dE/d ln V is 0.51 eV and dE/dP is −3.4 meV per GPa.", "The least direct gap changes by −7 meV when squeezed and by +5 meV when stretched, so its dE/d ln V is 0.30 eV and its dE/dP is −2.0 meV per GPa.", "The integral of the spin density's size, which is 0.32 μB per atom, changes by −0.14% when squeezed and by +0.14% when stretched, so d ln m/d ln V is 0.07.", "A slope of under 1 eV in the volume is within the method's error, so even its sign is unsure.", "The remaining notes are on the crystal's structure and ground state.", "The magnetic order is undecided, since the states that were compared may fill their orbitals differently.", "Without a U, the gap in r²SCAN of a compound with moments on an open d shell can be several times too narrow."]}, "run_times": {"this_property": ["r²SCAN relaxation in a fixed cell, 7 runs (36 atoms, 90 k-points, spin-polarised): from 38 s (2 steps) to 63 s (5 steps) on 16 vCPUs (AMD EPYC), summing to 5.8 min.", "r²SCAN single point with band energies, 3 runs (36 atoms, 90 k-points, spin-polarised): from 49 s to 71 s (both of those: bands at 64 k-points) on 16 vCPUs (AMD EPYC), summing to 3.0 min.", "Together these used 2.3 vCPU-hours."]}}